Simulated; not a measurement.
{"formula": "Ba2Ga2SiO7", "space_group": "P2_1", "property": "surface energy and band edges", "of": {"face": "(0 0 1)", "termination": "BaO, with GaO at 0.22 Å beneath it as cut"}, "method": {"name": "r²SCAN on a slab, with HSE06 for the band edges that are marked so", "program": "dft", "known_error": "In our tests on ten faces, ionisation energies were on average 0.4 eV off in HSE06 and 0.8 in r²SCAN, and up to 1.1 and 1.7 too low (MgO), and seven faces' affinities 0.3 and 0.4 eV off on average, and up to 0.9 and 1.2; the surface energy is untested."}, "notes": ["The band edges are the crystal's own, and leave out the face's states in the gap.", "The cut breaks 13.2 Ba–O (2.57 to 3.01 Å) and 4.4 Ga–O (1.87 Å) bonds per nm², for the two new faces together.", "The slab is bare and stoichiometric. A learned potential (PET-OMat) chose its cut and starting positions, from which r²SCAN relaxed it, with its middle held. A reconstruction may have been missed.", "The remaining notes are on the crystal's structure and ground state.", "The gap in r²SCAN is typically 20 to 30% too narrow, by our tests."], "caution": "Some of these results are doubtful; see the notes after them.", "structure": {"cell": {"a": 5.602, "b": 8.142, "c": 8.146, "beta": 89.99}, "sites": [["Ba", "2a", 0.0022, 0, 0.0919], ["Ba", "2a", 0.0144, 0.6757, 0.4176], ["Ga", "2a", 0.4751, 0.4773, 0.6082], ["Ga", "2a", 0.4994, 0.3354, 0.2456], ["Si", "2a", 0.4616, 0.1953, 0.8902], ["O", "2a", 0.2064, 0.9796, 0.3869], ["O", "2a", 0.2531, 0.6953, 0.1038], ["O", "2a", 0.3129, 0.6654, 0.6808], ["O", "2a", 0.318, 0.4144, 0.4157], ["O", "2a", 0.3307, 0.2518, 0.0647], ["O", "2a", 0.3386, 0.0158, 0.8441], ["O", "2a", 0.3494, 0.3217, 0.7543]], "relaxed_in": "r²SCAN", "starting_structure": "a guess, made by putting other elements into another crystal's structure, and relaxing or resizing it with learned potentials", "slab": {"atoms": 72, "thickness_A": 24.4, "surface_cell": {"a": 5.6, "b": 8.14, "gamma": 90.0}}}, "values": {"surface_energy_J_per_m2": 1.23, "ionisation_energy_eV": 5.58, "electron_affinity_eV": 1.59, "ionisation_energy_hse06_eV": 6.32, "electron_affinity_hse06_eV": 1.23, "gap_at_face_eV": 3.32, "filled_surface_states_above_valence_top_eV": 0.5, "empty_surface_states_below_conduction_bottom_eV": 0.16, "tensile_surface_stress_averaged_over_directions_N_per_m": 0.1, "outer_atoms_move_out_from_slab_middle_A": {"O": -0.13, "Ba": -0.09}}, "ground_state": {"method": "r²SCAN", "program": "dft", "energy_above_hull_meV_per_atom": 0, "magnetic_order": "none"}, "notes_on_the_results": {"notes": ["Those differ slightly, which adds to the error of any difference between the runs, and can by itself fail a check.", "Another cut of this face, which the learned potential puts about as low or lower, wasn't calculated to the end or failed a check."]}, "run_times": {"this_property": ["The learned potential PET-OMat, first guess at the structure, which DFT may not use (24 atoms): 15 s on 4 vCPUs (AMD EPYC).", "The learned potential PET-OMat, screening and relaxations of candidate slabs, 4 runs (at most 128 atoms): from 3.6 min (1 face) to 16 min (14 faces) on 16 vCPUs (AMD EPYC), summing to 29 min.", "r²SCAN relaxation in a fixed cell, 9 runs (cell with vacuum): from 24 s (48 atoms, 6 k-points, 7 steps) to 3.1 min (144 atoms, 4 k-points, 10 steps) on 16 vCPUs (AMD EPYC), summing to 8.0 min.", "r²SCAN single point, 10 runs: from 20 s (48 atoms, 9 k-points, cell with vacuum) to 99 s (144 atoms, 6 k-points, cell with vacuum) on 16 vCPUs (AMD EPYC), summing to 6.9 min.", "r²SCAN single point, 7 runs: from 23 s (24 atoms, 36 k-points) to 52 s (48 atoms, 4 k-points, cell with vacuum) on 4 vCPUs (AMD EPYC), summing to 4.2 min.", "r²SCAN single point with band energies, 4 runs (cell with vacuum): from 68 s (72 atoms, 9 k-points, bands at 16 k-points) to 5.4 min (144 atoms, 6 k-points, bands at 14 k-points) on 16 vCPUs (AMD EPYC), summing to 9.2 min.", "r²SCAN single point with band energies, 2 runs (24 atoms, bands at 1 k-point): 14 s (16 k-points) and 17 s (24 k-points) on 4 vCPUs (AMD EPYC).", "HSE06 single point, 4 runs: from 26 s (24 atoms, 16 k-points) to 70 s (48 atoms, 6 k-points, cell with vacuum) on 16 vCPUs (AMD EPYC), summing to 3.6 min.", "r²SCAN single point, 2 runs (72 atoms, cell with vacuum): 2.9 min (12 k-points) and 17 min (70 k-points) on 16 vCPUs (AMD EPYC).", "Together these used 21 vCPU-hours.", "These runs were for 6 cuts of its faces together."]}}